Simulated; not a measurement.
{"formula": "In3Ga5O12", "space_group": "Ia-3d", "property": "effective masses", "method": {"name": "r²SCAN without spin–orbit coupling or phonons, as the bare bands' conductivity masses, averaged over each edge's carriers at 300 K", "program": "The DFT code and BoltzTraP2 26.3.1", "known_error": "We have no test on bands as narrow as its holes', whose masses depend strongly on the functional, and whose real carriers often hop as small polarons, while in our tests the electrons' masses of 12 semiconductors were 8% off HSE06's."}, "notes": ["The distance to the next band is the least at one k-point, among the states within 0.1 eV of the edge.", "Coordinates of k are in the reciprocal axes of the conventional cell.", "The remaining notes are on the crystal's structure and ground state.", "The gap of an oxide of Zn, Cd, In or tetravalent Sn in r²SCAN is often half the real one."], "structure": {"cell": {"a": 12.109}, "sites": [["In", "24c", 0.125, 0, 0.25], ["Ga", "16a", 0, 0, 0], ["Ga", "24d", 0.375, 0, 0.25], ["O", "96h", 0.0251, 0.0562, 0.6514]], "relaxed_in": "r²SCAN", "starting_structure": "a calculated one from the Alexandria database"}, "values": {"electron_mass_mₑ": 0.23, "electron_density_of_states_mass_mₑ": 0.22, "effective_density_of_conduction_states_at_300_K_per_cm3": 2.7e+18, "conduction_bottom_at": "Γ", "distance_to_the_next_conduction_band_eV": 2.51, "hole_mass_mₑ": 8.0, "hole_density_of_states_mass_mₑ": 23, "effective_density_of_valence_states_at_300_K_per_cm3": 2.8e+21, "valence_top_at": "near k = (0.22, 0.22, 0)", "distance_to_the_next_valence_band_eV": 0.0}, "ground_state": {"method": "r²SCAN", "program": "dft", "energy_above_hull_meV_per_atom": 44, "magnetic_order": "none"}, "notes_on_the_results": {"notes": ["The valence band comes within 0.02 eV of its top at Γ too."]}, "run_times": {"this_property": ["r²SCAN single point with band energies, 2 runs (80 atoms, 3×3×3 k-mesh): 29 s (bands at 1 k-point) and 73 s (bands at 8 k-points) on 4 vCPUs (Intel Xeon).", "r²SCAN single point with band energies, 4 runs (80 atoms, 3×3×3 k-mesh): from 21 s (bands at 8 k-points) to 4.5 min (bands at 320 k-points) on 16 vCPUs, summing to 6.1 min.", "r²SCAN single point with band energies, 2 runs (80 atoms, 3×3×3 k-mesh): 5 s (bands at 99 k-points) and 10 s (bands at 320 k-points) on one H100 GPU.", "BoltzTraP2, band interpolation and Boltzmann transport (80 atoms, 27 bands, 161 irreducible k-points): 8 s on 4 vCPUs (AMD EPYC).", "Together these used 1.8 vCPU-hours and 15 s of an H100."]}}